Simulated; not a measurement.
{"formula": "MgFe2PaO6", "space_group": "R3", "property": "effective masses", "method": {"name": "r²SCAN+U without spin–orbit coupling or phonons, as the bare bands' conductivity masses, averaged over each edge's carriers at 300 K", "program": "The DFT code and BoltzTraP2 26.3.1"}, "notes": ["A carrier's mass is the harmonic mean over directions.", "The distance to the next band is the least at one k-point, among the states within 0.1 eV of the edge.", "A density-of-states mass is that of one band with both spins which would hold as many carriers.", "The moments are held in their order, which a real crystal may have lost at 300 K. Another order, even of nearly the same energy, can halve or double a heavy mass.", "These masses can depend strongly on the U, and with the same U two codes differed by a quarter in one of our tests. Real carriers in such a crystal may hop as small polarons, which are left out.", "In reality an actinide's 5f bands are much changed by spin–orbit coupling and by correlation, which are left out, so the figures for any edge that is made of them are only a rough guide.", "Coordinates of k are in the reciprocal axes of the conventional cell.", "The remaining notes are on the crystal's structure and ground state.", "Few compounds of Pa have been made, so a missing competing phase is likelier than usual.", "In our tests on oxides, the gap in r²SCAN with a U missed measured ones by 0.5 eV on average, and was about as often too wide as too narrow.", "r²SCAN+U can choose the wrong magnetic order, or give one to a crystal that really has none."], "caution": "Some of these results are doubtful; see the notes after them.", "values": {"electron_mass_mₑ": 6.2, "electron_masses_by_direction_mₑ": {"in the ab plane": 5.5, "along c": 8.8}, "electron_density_of_states_mass_mₑ": 6.7, "effective_density_of_conduction_states_at_300_K_per_cm3": 4.3e+20, "conduction_bottom_at": "zone-boundary point k = (0, 0.5, 1)", "distance_to_the_next_conduction_band_of_its_spin_eV": 0.07, "distance_to_the_conduction_bottom_of_the_other_spin_eV": 0.7, "hole_mass_mₑ": 11, "hole_masses_by_direction_mₑ": {"in the ab plane": 9.3, "along c": 18}, "hole_density_of_states_mass_mₑ": 12, "effective_density_of_valence_states_at_300_K_per_cm3": 1e+21, "valence_top_at": "zone-boundary point k = (0.5, 0, 0.5)", "distance_to_the_next_valence_band_of_its_spin_eV": 1.5, "distance_to_the_valence_top_of_the_other_spin_eV": 0.96}, "structure": {"cell": {"a": 5.377, "c": 13.996}, "sites": [["Mg", "3a", 0, 0, 0], ["Fe", "3a", 0, 0, 0.209], ["Fe", "3a", 0, 0, 0.7076], ["Pa", "3a", 0, 0, 0.4982], ["O", "9b", 0.0289, 0.6841, 0.27], ["O", "9b", 0.0517, 0.3682, 0.7716]], "relaxed_in": "r²SCAN+U (U = 2.5 eV on Fe)", "starting_structure": "a calculated one from the Alexandria database"}, "ground_state": {"method": "r²SCAN+U", "program": "dft", "energy_above_hull_meV_per_atom": 76, "magnetic_order": "ferrimagnetic"}, "notes_on_the_results": {"notes": ["The remaining notes are on the crystal's structure and ground state.", "The lowest calculated mixture of competing phases rests on the fitted energy of Fe, with which that metal's compounds are usually off by 0.1 eV for each of its atoms, and seldom by over 0.3. Alloys and other metal-rich compounds of Fe are left out in r²SCAN+U, and one of them might lower the mixture."], "on_the_method": {"known_error": "We have no test on magnets or on bands as narrow as its electrons' and holes', whose masses depend strongly on the functional and the U, and whose real carriers often hop as small polarons."}}, "run_times": {"this_property": ["r²SCAN+U single point with band energies, 5 runs (10 atoms, 7×7×7 k-mesh, spin-polarised): from 13 s (bands at 14 k-points) to 30 s (bands at 320 k-points) on 16 vCPUs (AMD EPYC), summing to 1.8 min.", "BoltzTraP2, band interpolation and Boltzmann transport (10 atoms, 4 bands, 361 irreducible k-points): 9 s on 4 vCPUs (Intel Xeon).", "Together these used 29 vCPU-minutes."]}}